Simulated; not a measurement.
{"formula": "SrMn2P4", "space_group": "I4/mmm", "property": "Bader charges", "method": {"name": "r²SCAN, with Bader's analysis of the density", "program": "our DFT code", "known_error": "In our tests on over 100 crystals, our DFT code's and VASP's mean charges of an element differed by 0.01 e in the median, and by about 0.3 e at most, in perchlorates, where our DFT code's match a calculation with all the electrons."}, "notes": ["A Bader charge is not an oxidation state: in a salt it's usually smaller, and in an alloy it also counts how the atoms share the space.", "Our own script averages the atoms' charges, and gives any maximum of the density on a bond between two like atoms of a non-metal or metalloid to those atoms.", "Electrons between the atoms, as in an electride, count as an atom's unless the density has a maximum there.", "The remaining notes are on the crystal's structure and ground state.", "r²SCAN can give a metal moments that are too large, or that the real one lacks, and can choose the wrong order."], "caution": "The crystal's structure or ground state is in some doubt; see the notes after the results.", "values": {"mean_charges_e": {"Sr": 1.48, "Mn": 0.56, "P": -0.65}, "mean_basin_volumes_Å3": {"Sr": 18.6, "Mn": 12.8, "P": 20.4}}, "structure": {"cell": {"a": 6.795, "c": 5.455}, "sites": [["Sr", "2a", 0, 0, 0], ["Mn", "4d", 0, 0.5, 0.25], ["P", "8j", 0.2614, 0.5, 0]], "relaxed_in": "r²SCAN", "starting_structure": "a calculated one from the Alexandria database"}, "ground_state": {"method": "r²SCAN", "program": "our DFT code", "energy_above_hull_meV_per_atom": 154, "magnetic_order": "antiferromagnetic"}, "notes_on_the_results": {"notes": ["The remaining notes are on the crystal's structure and ground state.", "In its magnetic order, a distortion shifts atoms by up to 0.01 Å, which is averaged out in the structure that is given."]}, "run_times": {"this_property": ["Our DFT code, r²SCAN single point with Bader charges (28 atoms, 192 k-points, spin-polarised): 67 s on 16 vCPUs (Intel Xeon)."]}}